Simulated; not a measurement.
{"formula": "SmCrTeO6", "space_group": "P-31c", "property": "lattice thermal conductivity", "of": {"temperature_K": 600}, "method": {"name": "the phonons' Boltzmann equation with three-phonon, four-phonon and isotope scattering but none by spins, and wave-like tunnelling between branches, on forces from r²SCAN+U", "program": "Our DFT code, phono3py 4.13 and FourPhonon 1.3, with our own scripts for the force constants", "known_error": "In our test of r²SCAN near 300 K on 44 crystals that are bonded in three dimensions, it lay typically 13% above single crystals' measured values and 50% above polycrystals', and one in ten was off by a factor of 2. None of those was a metal or a magnet, or held hydrogen."}, "notes": ["The crystal is taken as perfectly ordered, and any mixing of its elements on one kind of site, as in a solid solution, would usually lower the conductivity, and greatly if their masses differ widely.", "The conductivity is a mean over directions, for the perfect lattice as it is at 0 K, whether or not that survives to this temperature.", "The force constants were fitted to the forces in 40 randomly displaced supercells, with Born charges found by perturbation theory in our DFT code with PBEsol+U, on the crystal as relaxed in that, with a U of 2.8 eV on Cr.", "The strongest bonds set the cubic forces' share, which says little of a loosely held atom.", "The carriers' medians are weighted by the heat that each mode carries, and that of the free path needn't be the product of the other two. These medians follow whichever modes still carry the heat, so more scattering can raise them.", "Branches are counted from the lowest at each wavevector.", "The phonons' mesh has 405 wavevectors, and a listed mode's share of the heat is that of all its equivalent wavevectors together. The modes nearest Γ also stand for the longer waves that the mesh misses, so their shares, and those of the lowest frequencies, depend on the mesh.", "Tunnelling between branches is in the conductivity, and is left out of the shares of the heat and of the medians.", "The 4f levels of Sm, which scatter phonons and hold heat in a real crystal, are left out.", "The heat capacity and the diffusivity too are the vibrations' alone.", "Wavevectors q are in the reciprocal axes of the conventional cell.", "Our tests of these vibrations against measurement had no crystal with a partly filled 4f shell in the core.", "The values leave out spin–orbit coupling.", "The remaining notes are on the crystal's structure and ground state.", "Sm is calculated as trivalent, with its 4f electrons held in the core, so their moment and levels are left out. Its PAW file is pslibrary's, regenerated with an added f projector that was set by agreement with VASP.", "Sm's empty 4f level may really lie below the conduction band, and narrow the gap.", "In our tests on oxides, the gap in r²SCAN with a U missed measured ones by 0.5 eV on average, and was about as often too wide as too narrow.", "The ground state's values with spin–orbit coupling are our DFT code's without it, plus the changes that VASP finds in r²SCAN+U, since our DFT code can't add it with our PAW files that hold 4f electrons in the core.", "r²SCAN+U can choose the wrong magnetic order, or give one to a crystal that really has none."], "values": {"conductivity_W_per_m_K": 4.6, "conductivity_by_axis_W_per_m_K": {"a": 4.9, "b": 4.9, "c": 4.0}, "isotopically_pure_conductivity_W_per_m_K": 4.6, "conductivity_in_100_nm_grains_W_per_m_K": 3.7, "conductivity_by_axis_within_one_100_nm_grain_W_per_m_K": {"a": 4.0, "b": 4.0, "c": 3.1}, "frequency_below_which_heat_is_carried_in_100_nm_grains_cm-1": {"50%": 83, "90%": 331}, "percent_of_heat_by_the_lowest_three_branches_in_100_nm_grains": 52, "lattice_thermal_diffusivity_mm2_per_s": 1.5, "isochoric_heat_capacity_MJ_per_m3_K": 2.98, "heat_carriers": {"median_free_path_nm": 14, "median_speed_km_per_s": 2.7, "median_lifetime_ps": 5.0, "percent_of_heat_capacity_that_carries_half_the_heat": 1.6}, "frequency_below_which_heat_is_carried_cm-1": {"50%": 73, "90%": 317}, "percent_of_heat_by_frequency_cm-1": {"0 to 50": 22, "50 to 100": 48, "100 to 150": 10, "150 to 200": 5, "200 to 250": 3, "250 to 300": 2, "300 to 350": 6, "350 to 400": 2, "over 400": 3}, "percent_of_heat_by_branch": {"1": 19, "2": 18, "3": 24, "4": 6, "5": 6, "6": 2, "7 to 54": 25}, "modes_that_carry_the_most_heat": [{"branch": 3, "at": "q = (1/9, 0, 0)", "equivalent_wavevectors": 6, "frequency_cm-1": 56, "speed_km_per_s": 6.4, "lifetime_ps": 15, "percent_of_heat": 7.4}, {"branch": 3, "at": "q = (1/9, 0, 1/5)", "equivalent_wavevectors": 12, "frequency_cm-1": 68, "speed_km_per_s": 6.1, "lifetime_ps": 7.4, "percent_of_heat": 5.5}, {"branch": 1, "at": "q = (1/9, 0, 1/5)", "equivalent_wavevectors": 12, "frequency_cm-1": 34, "speed_km_per_s": 3.1, "lifetime_ps": 26, "percent_of_heat": 5.1}, {"branch": 3, "at": "q = (0, 0, 1/5)", "equivalent_wavevectors": 2, "frequency_cm-1": 37, "speed_km_per_s": 5.5, "lifetime_ps": 38, "percent_of_heat": 4.0}, {"branch": 2, "at": "q = (1/9, 0, 1/5)", "equivalent_wavevectors": 12, "frequency_cm-1": 36, "speed_km_per_s": 3.8, "lifetime_ps": 11, "percent_of_heat": 3.2}, {"branch": 1, "at": "q = (1/9, 0, 0)", "equivalent_wavevectors": 6, "frequency_cm-1": 24, "speed_km_per_s": 2.7, "lifetime_ps": 22, "percent_of_heat": 1.9}, {"branch": 2, "at": "q = (1/9, 0, 0)", "equivalent_wavevectors": 6, "frequency_cm-1": 34, "speed_km_per_s": 4.0, "lifetime_ps": 9.7, "percent_of_heat": 1.9}, {"branch": 5, "at": "q = (1/9, 0, 2/5)", "equivalent_wavevectors": 12, "frequency_cm-1": 90, "speed_km_per_s": 5.0, "lifetime_ps": 4.2, "percent_of_heat": 1.7}], "heat_capacity_weighted_anharmonic_linewidth_percent_of_frequency": 2.0, "cubic_forces_at_classical_thermal_displacements_percent_of_harmonic": 19, "four_phonon_percent_of_heat_carrying_phonons_scattering": 8, "tunnelling_percent_of_conductivity": 10}, "structure": {"cell": {"a": 5.144, "c": 10.007}, "sites": [["Sm", "2b", 0, 0, 0], ["Cr", "2c", "1/3", "2/3", 0.25], ["Te", "2d", "2/3", "1/3", 0.25], ["O", "12i", 0.009, 0.3702, 0.6427]], "relaxed_in": "r²SCAN+U (U = 1 eV on Cr)", "starting_structure": "a calculated one from the Materials Project"}, "ground_state": {"method": "r²SCAN+U", "program": "our DFT code", "energy_above_hull_meV_per_atom": 0, "magnetic_order_without_4f_moments": "antiferromagnetic"}, "notes_on_the_results": {"notes": ["The forces are those of the antiferromagnetic state that was calculated, at 0 K. Its spins then have less symmetry than the crystal, so the fit averages the force constants over their domains, and misses the harmonic forces by 0.9%. Heat that the spins carry is left out, and so is their scattering of phonons. That scattering would lower the lattice's part, above all where the spins are disordered. In our test at 300 K, MnF₂, MnO and MnTe, and NiO and Fe₂O₃ with a U, came out at 0.7 to 1.4 times their measured conductivities, but Cr₂O₃ at 3.4 times.", "The conductivity would be 8% higher without four-phonon scattering, and 1% higher in the relaxation-time approximation.", "Our own correction for the longest sound waves, which phono3py's mesh samples poorly, gives 11% of the conductivity.", "The grains' walls are taken to scatter every phonon. The conductivity in grains includes 0.45 W/(m K) of tunnelling, which was calculated again with the walls' scattering added to the modes' widths. The values by axis within one grain include tunnelling.", "Tunnelling isn't calculated again for the mean values without four-phonon scattering and with one isotope of each element, but is held at 0.45 W/(m K).", "By the fitted force constants, the lowest optical mode at Γ is 102 cm⁻¹, moving the atoms mostly perpendicular to c, with 99% of its kinetic energy on Sm; and the lowest mode of the waves that double the cell, at M, is 44 cm⁻¹, moving the atoms mostly perpendicular to c, with 61% of its kinetic energy on Sm, 19% on Te and 13% on O. A mode can be low because its atoms are heavy, so these shares needn't show which atom is held most loosely.", "A separate calculation of its harmonic spectrum, by frozen waves, found no imaginary mode at its own wavevectors."]}, "run_times": {"this_property": ["Drawing of randomly displaced supercells: 3 s on 4 vCPUs (AMD EPYC).", "Our DFT code, r²SCAN+U single point, 44 runs (spin-polarised): from 28 s (180 atoms, 1 k-point) to 2.8 min (180 atoms, 4 k-points) on 16 vCPUs, summing to 46 min.", "Our DFT code, PBEsol+U single point (36 atoms, 24 k-points, spin-polarised): 59 s on 4 vCPUs (AMD EPYC).", "Our DFT code, PBEsol+U single point (36 atoms, 90 k-points, spin-polarised): 47 s on 16 vCPUs (AMD EPYC).", "Our DFT code, PBEsol+U relaxation (36 atoms, 24 k-points, spin-polarised, 6 steps): 91 s on 16 vCPUs (AMD EPYC).", "Our DFT code, PBEsol+U single point with band energies, 3 runs (36 atoms, 90 k-points, spin-polarised): from 46 s (bands at 10 k-points) to 91 s (bands at 75 k-points) on 16 vCPUs (AMD EPYC), summing to 3.4 min.", "Our DFT code, PBEsol+U DFPT permittivity and Born charges with their ground state (36 atoms, 45 k-points, 96-point k-mesh for the field's response in a reduced basis, spin-polarised): 13 min on 16 vCPUs (AMD EPYC).", "phono3py and FourPhonon, phonon Boltzmann transport with three-phonon scattering and randomly sampled four-phonon processes, after a fit of force constants to given forces (18 atoms, 405 three-phonon q-points): 2.9 min on 16 vCPUs (AMD EPYC).", "Together these used 18 vCPU-hours."]}}